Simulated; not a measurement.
{"formula": "CsYCuCl5", "space_group": "C2/c", "property": "refractive index and optical absorption", "method": {"name": "r²SCAN+rVV10 by independent particles, moved to HSE06's gap, without excitons, local fields, phonons or spin–orbit coupling", "program": "dft", "known_error": "In our tests on 54 crystals with direct gaps over 1.2 eV, it missed the refractive index measured below the gap by 3% on average, while Abbe numbers were about a quarter too high, and absorption near the edge was often only half the measured."}, "notes": ["The onsets share the error of HSE06's gap. In our tests on 80 compounds of Cu or Ag, HSE06 missed the measured gap by 0.35 eV on average, and was usually too narrow.", "The remaining notes are on the crystal's structure and ground state.", "r²SCAN binds monovalent Cu in halides too weakly against divalent Cu and the metal, by 0.3 to 0.5 eV for each Cu atom in our tests against measurement. So it makes the real CuCl, CuBr and CuI unstable, and halides with less Cu too stable.", "r²SCAN+rVV10 puts Cu's and Ag's filled d levels too high, so such a compound's gap is typically 1 to 2 eV too narrow, and can close."], "caution": "Some of these results are doubtful; see the notes after them.", "values": {"refractive_index_at_long_wavelengths": 1.73, "electronic_permittivity": 3.01, "refractive_index_at_589_nm": 1.77, "refractive_index_at_589_nm_by_polarisation": {"at 29° from c": 1.73, "at 49° from a": 1.78, "along b": 1.79}, "birefringence_at_long_wavelengths": 0.048, "birefringence_at_589_nm": 0.059, "abbe_number": 28, "onset_of_direct_absorption_at_1_per_μm_eV": 3.96, "onset_above_band_gap_eV": 0.07, "onset_of_direct_absorption_at_10_per_μm_eV": 4.37, "direct_absorption_at_589_nm_per_μm": 0, "efficiency_of_an_ideal_solar_cell_0.5_μm_thick_by_direct_absorption_percent": 0.1}, "structure": {"cell": {"a": 8.774, "b": 11.744, "c": 9.87, "beta": 110.73}, "sites": [["Cs", "4e", 0, 0.3543, 0.25], ["Y", "4a", 0, 0, 0], ["Cu", "4e", 0, 0.6892, 0.25], ["Cl", "4e", 0, 0.072, 0.25], ["Cl", "8f", 0.1018, 0.2045, 0.6034], ["Cl", "8f", 0.2001, 0.4172, 0.9298]], "relaxed_in": "r²SCAN+rVV10", "starting_structure": "a calculated one from the Alexandria database"}, "ground_state": {"method": "r²SCAN+rVV10", "program": "dft", "energy_above_hull_meV_per_atom": 67, "magnetic_order": "none"}, "notes_on_the_results": {"notes": ["Every transition is moved up by 1.46 eV, which makes the least direct gap 3.89 eV, as in HSE06. That is also its band gap.", "The transition across r²SCAN+rVV10's least direct gap, at Γ, is weak: its Kane energy 2|p|²/m is 0.28 eV, as a mean over polarisations. That is summed over the 2 transitions within about 0.03 eV of the lowest. No transition at that point up to 3.0 eV higher has a mean Kane energy of 1 eV.", "Some polarisation reaches 1 per μm at 3.92 eV, and at 4.09 eV all of them do, a spread of 0.18 eV. The first polarisation lies along b and the last at 11° from c, 90° apart.", "Up to 11 eV, the mean ε₂, smoothed by 0.1 eV, has peaks of 1.9 at 4.7 eV and 3.1 at 7.6 eV.", "Spin–orbit coupling, which is left out, narrows the band gap by 0.06 eV, and may move the onsets by as much."]}, "run_times": {"this_property": ["HSE06 single point with band energies (16 atoms, 24 k-points, bands at 2 k-points): 44 s on 16 vCPUs (Intel Xeon).", "r²SCAN+rVV10 single point with independent-particle optics (16 atoms, 45 k-points, 168 bands, k·p interpolation between the k-points): 1.9 min on 4 vCPUs (Intel Xeon).", "r²SCAN+rVV10 single point with independent-particle optics (16 atoms, 45 k-points, 1 k-point for the optics, 41 empty bands): 26 s on 16 vCPUs (Intel Xeon).", "Together these used 26 vCPU-minutes."]}}